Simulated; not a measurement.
{"formula": "TbPd2Ga", "space_group": "Pnma", "property": "orbital make-up of the electronic states", "method": {"name": "r²SCAN, with Löwdin's projections of the states", "program": "our DFT code", "known_error": "In our tests on 61 crystals, our DFT code and VASP agreed within 0.05 eV on a centre and 1 point on a share nine times in ten, but another choice of orbitals often changes a share by 10 to 60% of itself, and typically moves a centre by 0.1 eV, or by 0.3 for an early metal's d and 0.7 for a metal's p."}, "notes": ["Our DFT code projects the states on free atoms' orbitals, made orthogonal by Löwdin's method, and our own script averages over energy, so counts and shares are approximate.", "A shell's centre is the mean energy of the middle 80% of its filled states, over all its element's atoms, and its marks are the means around their 10% and 90% points. Its count includes its share of the bonds, so a formally empty shell has one too.", "Energies are from the Fermi level, and states are counted down to −12 eV, or −17 for Tb 5d, Ga 4s and Ga 4p. A shell may have gaps between its marks, so its centre is a mean and needn't be a level. Weight in a distant band can pull a mark far out, and the centre too.", "Densities of states are of both spins, and are converged to about 5%, except beside narrow peaks and in dips. Those at the Fermi level are averaged over about 0.1 eV, so beside a steep edge they take in its tail.", "The rest of the states lies in shells that aren't named, such as most elements' outer s, or in no orbital, as between the atoms. Most metals' empty p shells aren't projected on, so their neighbours' counts and shares take in part of that weight.", "The d shell of Tb is wide enough to take in part of the neighbours' states, so its weight in the filled states and at the Fermi level can be too high.", "The remaining notes are on the crystal's structure and ground state.", "Tb is calculated as trivalent, with its 4f electrons held in the core, so their moment and levels are left out. Its PAW file is pslibrary's, regenerated with an added f projector that was set by agreement with VASP."], "values": {"filled_shells": {"Tb 5d": {"electrons_per_atom": 2.0, "centre_eV": -2.56, "lower_mark_eV": -5.9, "upper_mark_eV": -0.3}, "Pd 4d": {"electrons_per_atom": 9.3, "centre_eV": -3.29, "lower_mark_eV": -4.6, "upper_mark_eV": -2.0}, "Ga 4s": {"electrons_per_atom": 1.2, "centre_eV": -6.95, "lower_mark_eV": -8.3, "upper_mark_eV": -1.9}, "Ga 4p": {"electrons_per_atom": 2.3, "centre_eV": -2.91, "lower_mark_eV": -5.1, "upper_mark_eV": -0.4}}, "states_at_the_fermi_level_per_eV_per_atom": 0.52, "mean_states_per_eV_per_atom_in_ranges_from_the_fermi_level": {"−1.5 to 0 eV": 0.45, "−0.3 to 0 eV": 0.54, "0 to 0.3 eV": 0.46, "0 to 1.5 eV": 0.46}, "shares_at_the_fermi_level_percent": {"Tb 5d": 33, "Ga 4p": 31, "Pd 4d": 19, "Ga 4s": 3, "the rest": 14}, "states_at_the_fermi_level_per_eV_per_atom_of_its_element": {"Tb 5d": 0.68, "Pd 4d": 0.2, "Ga 4s": 0.066, "Ga 4p": 0.64}}, "structure": {"cell": {"a": 7.351, "b": 7.094, "c": 5.586}, "sites": [["Tb", "4c", 0.0305, 0.25, 0.1457], ["Pd", "8d", 0.1818, 0.0519, 0.5887], ["Ga", "4c", 0.383, 0.25, 0.8559]], "relaxed_in": "r²SCAN", "starting_structure": "a calculated one from the Materials Project"}, "ground_state": {"method": "r²SCAN", "program": "our DFT code", "energy_above_hull_meV_per_atom": 0, "magnetic_order_without_4f_moments": "none"}, "notes_on_the_results": {"notes": ["Within 1.5 eV of the Fermi level the density of states, per eV and atom and averaged over about 0.1 eV, is highest (0.59) at +1.40 eV. Within 1.5 eV of the Fermi level it is lowest (0.30) at +0.60 eV."]}, "run_times": {"this_property": ["Our DFT code, r²SCAN single point with density of states (16 atoms, 175 k-points, 1,080-point k-mesh for the density of states): 53 s on 16 vCPUs (AMD EPYC)."]}}